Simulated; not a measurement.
{"material": "amorphous SiO₂/largely crystalline HfO₂ with an oxide layer of 75% Sr and 25% Tc", "family": "dipole layers between amorphous silica and largely crystalline hafnia", "design": {"dopant": "Tc", "codopant": "Sr", "share": 75}, "added_cations_1e14_per_cm2": {"Sr": 5.44, "Tc": 1.81}, "method": "Learned potentials made this structure. NEP89 quenched the two films, and PET-MAD relaxed them, and then, with every mass set to 25 u, melted the middle of the stack at 5000 K, held it at 3200 K for 4.5 ps, cooled it to 1400 K in 9 ps and then to 100 K, and relaxed it. r²SCAN at 500 eV (PAW, Γ point, dipole correction) then relaxed it for up to 12 steps, towards 0.12 eV/Å. Atoms tagged 0 stayed where the potentials put them, and those tagged 2 moved as one body. The undoped stacks' and crystalline oxides' values were calculated beforehand in the DFT code, with the same PAW files. A threshold shift is the vacuum step of a blank, which is the same stack with a layer of HfO₂, less this stack's. In trials with Tc alone, no chain of bonds joined the silica to the hafnia in 8 of 11 cells. The shift of such a cell is that of two separate faces with the oxide between them, and not of a bonded gate stack.", "check_against_measurements": "This method missed its check: for six elements, differences between mean shifts were 0.32 V off, where 0.25 was allowed and predicting no change gives 0.44. That supports a large change's direction, and not its size. The other quantities are unchecked. Measured with Sr alone, in other stacks: the most negative of five caps of unknown dose (Kirsch et al., Applied Physics Letters, 2008), whose shifts were 0.25 to 0.6 V in size (Sivasubramani et al., VLSI Symposium 2007). No measured shift was compared for Tc.", "limits": "There is no silicon channel, gate metal or fixed charge, and the layer was put at the interface by hand. The potentials have no explicit long-range electrostatics. PET-MAD's energies favour large dipoles more than r²SCAN's do, so it probably exaggerates differences between layers. The slab's free faces can set its gap. The melt's height is fixed by an assumed volume for each oxide, which the added thickness mostly repeats.", "note": "This is one small glass. Its step scatters from glass to glass by 0.6 to 1.2 V, depending on the layer, so only the mean of many is a prediction. A state's shares are as the DFT code divides it among the atoms, and another division would give other shares.", "zero_of_the_shifts": "The blank only adds HfO₂ to HfO₂, which should shift nothing, yet its vacuum step lies 0.26 ± 0.05 V from that of the stack with no layer, for an unknown cause. So the zero of these shifts is unsure by about that much, and those from the blank were mostly more negative than the measured ones.", "threshold_shift_of_all_cells_V": {"mean": -0.883, "standard_error": 0.09, "cells": 110, "mean_from_the_stack_with_no_layer": -0.602}, "r2SCAN": {"vacuum_step_hafnia_less_silica_eV": 0.126, "slab_gap_eV": 1.156, "highest_filled_state_shares": {"Si": 0.0, "O": 0.95, "Hf": 0.04, "Sr": 0.0, "Tc": 0.0}, "lowest_empty_state_shares": {"Si": 0.01, "O": 0.5, "Hf": 0.01, "Sr": 0.0, "Tc": 0.48}, "threshold_shift_V": -1.978, "largest_force_left_eV_per_angstrom": 0.067, "dopants": {"Sr": {"effective_coordination_number": 5.29, "oxygen_bond_angstrom": 2.53, "share_of_its_oxygens_on_Si": 0.43, "share_of_its_oxygens_on_Hf": 0.5}, "Tc": {"effective_coordination_number": 4.25, "oxygen_bond_angstrom": 1.752, "share_of_its_oxygens_on_Si": 0.11, "share_of_its_oxygens_on_Hf": 0.44}}, "Si_O_Si_bridges": 44, "oxygens_on_one_Si": 8, "O_O_bonds": 0}, "structure_from_the_learned_potentials": {"cell_angstrom": [10.5, 10.5, 30.0], "elements": "Si Si Si O O O O O Si O O O O O O O O O Si O Si O O O Si O O O O O Si O Si O O Si Si O Si Si Si O O O Si O O O Si O O Si O Si Si O O O O O O O O Si O O O Si Si O Si Si Hf O O Hf Hf O Hf O O O O O O Hf O Hf O Hf Hf O O Hf Hf O O O O Hf O O Hf O O O O Hf Hf Hf O Hf O O O O O Hf O O O O O Hf O Hf Hf O Hf O O O Hf O Hf O O O O O Hf O O O O Sr O Tc O Sr Sr Sr O Sr O O O O Sr O O O O Tc O", "tags": "101000110010010110110100101010110101100011110110011011010001100101011000122122212221121222221212122211121121112211112121112121221111222221211121111111111111111111111", "positions_angstrom": [[5.053, 9.59, 10.543], [5.356, 6.507, 5.983], [5.574, 1.528, 9.249], [4.18, 5.397, 5.822], [1.628, 4.806, 5.75], [1.114, 8.47, 7.917], [4.899, 2.169, 10.572], [3.021, 1.566, 12.458], [8.049, 5.33, 6.195], [6.78, 2.412, 8.648], [10.417, 4.539, 12.035], [6.089, 2.103, 6.131], [2.906, 4.525, 8.046], [0.313, 0.993, 12.975], [0.042, 10.028, 6.118], [9.181, 2.582, 14.239], [4.72, 5.18, 12.891], [6.75, 5.894, 5.389], [2.785, 5.594, 9.267], [6.913, 4.299, 14.081], [1.043, 8.726, 6.325], [5.471, 8.101, 9.954], [2.514, 9.02, 5.765], [9.442, 9.755, 8.451], [0.211, 1.826, 9.666], [4.476, 9.098, 7.669], [3.43, 9.491, 10.341], [7.927, 3.803, 6.703], [1.955, 9.659, 12.485], [8.487, 1.21, 6.9], [0.254, 4.629, 10.441], [1.283, 0.907, 10.546], [0.017, 8.71, 9.075], [3.066, 7.329, 11.815], [3.513, 2.834, 6.109], [1.663, 0.738, 12.1], [10.14, 1.356, 14.462], [0.571, 7.324, 5.664], [4.574, 1.642, 6.482], [4.758, 7.742, 8.503], [4.6, 1.514, 12.038], [9.288, 1.82, 10.354], [6.026, 0.031, 9.654], [9.296, 0.079, 15.016], [0.358, 5.767, 6.103], [0.894, 3.312, 9.802], [0.882, 8.72, 10.467], [5.62, 6.753, 7.565], [9.351, 6.058, 8.629], [1.315, 5.792, 9.998], [9.257, 4.934, 9.796], [4.083, 9.208, 6.088], [3.64, 5.13, 10.58], [0.551, 5.491, 13.308], [9.804, 0.37, 7.322], [9.531, 7.46, 9.388], [4.896, 7.964, 5.364], [0.142, 5.61, 7.724], [4.504, 1.344, 8.087], [4.443, 3.636, 15.122], [0.166, 6.996, 13.034], [0.369, 1.413, 8.027], [4.37, 0.25, 5.664], [3.407, 5.719, 12.099], [9.456, 5.36, 5.368], [2.188, 5.194, 13.045], [3.315, 7.041, 8.669], [2.343, 8.669, 11.239], [5.372, 3.98, 13.861], [8.207, 6.273, 7.515], [3.06, 4.377, 6.423], [7.349, 2.369, 7.111], [8.164, 5.099, 20.447], [9.956, 5.27, 24.58], [6.459, 8.077, 24.635], [8.191, 10.153, 20.532], [1.21, 9.228, 24.204], [9.958, 0.02, 24.581], [8.207, 3.977, 24.209], [0.221, 4.906, 14.761], [1.208, 7.758, 22.814], [1.206, 5.234, 22.622], [2.957, 5.27, 24.576], [1.471, 0.868, 18.805], [8.497, 6.359, 18.888], [2.958, 1.394, 23.106], [2.955, 9.084, 20.913], [8.21, 9.227, 24.209], [6.455, 2.827, 24.636], [6.457, 1.391, 23.111], [1.207, 3.978, 24.204], [8.205, 2.506, 22.822], [8.239, 1.083, 19.127], [2.959, 6.644, 23.106], [9.901, 2.502, 19.315], [4.716, 10.483, 22.623], [6.454, 6.329, 20.913], [2.959, 8.08, 24.631], [4.713, 5.234, 22.624], [4.708, 3.978, 24.206], [2.834, 10.211, 16.48], [2.921, 6.39, 21.022], [1.239, 10.171, 20.547], [8.208, 7.757, 22.82], [9.903, 3.952, 20.753], [9.992, 6.438, 20.995], [8.207, 5.231, 22.626], [2.934, 7.633, 19.416], [10.023, 7.63, 19.337], [3.066, 2.448, 19.3], [4.71, 7.758, 22.818], [9.956, 1.392, 23.109], [4.359, 8.934, 18.834], [9.902, 1.901, 17.299], [4.376, 6.251, 18.884], [6.489, 3.849, 20.657], [8.207, 10.482, 22.626], [6.485, 2.382, 19.254], [6.457, 5.268, 24.583], [10.117, 1.159, 20.885], [8.216, 3.628, 18.837], [4.771, 3.553, 18.847], [1.206, 10.483, 22.622], [8.551, 0.354, 17.145], [9.961, 8.079, 24.632], [4.72, 10.174, 20.416], [4.712, 9.228, 24.207], [1.206, 2.507, 22.815], [1.21, 4.97, 20.504], [7.475, 8.297, 13.642], [6.501, 9.158, 20.473], [6.452, 1.165, 20.944], [6.459, 6.641, 23.11], [4.708, 2.508, 22.817], [9.957, 6.643, 23.108], [6.458, 0.018, 24.585], [2.959, 0.02, 24.575], [1.184, 6.302, 18.962], [2.956, 2.83, 24.63], [2.678, 2.263, 17.174], [4.765, 5.045, 20.435], [2.928, 1.139, 20.905], [9.958, 2.829, 24.633], [9.925, 9.074, 20.807], [7.478, 6.739, 16.017], [8.214, 3.141, 12.132], [1.072, 1.561, 15.306], [1.534, 0.7, 16.93], [5.457, 2.449, 13.04], [9.772, 9.023, 12.904], [4.843, 1.412, 16.275], [6.414, 7.626, 18.616], [7.038, 1.703, 17.031], [2.251, 4.25, 15.866], [0.239, 10.045, 16.923], [5.095, 7.687, 15.013], [8.642, 9.18, 18.509], [1.235, 8.78, 19.021], [8.462, 4.05, 15.988], [5.116, 10.424, 12.0], [6.883, 9.463, 16.193], [3.016, 3.906, 20.713], [4.761, 1.089, 18.918], [6.735, 8.033, 15.172], [1.203, 3.463, 19.025]]}, "structure_after_r2SCAN": {"cell_angstrom": [10.5, 10.5, 30.0], "elements": "Si Si Si O O O O O Si O O O O O O O O O Si O Si O O O Si O O O O O Si O Si O O Si Si O Si Si Si O O O Si O O O Si O O Si O Si Si O O O O O O O O Si O O O Si Si O Si Si Hf O O Hf Hf O Hf O O O O O O Hf O Hf O Hf Hf O O Hf Hf O O O O Hf O O Hf O O O O Hf Hf Hf O Hf O O O O O Hf O O O O O Hf O Hf Hf O Hf O O O Hf O Hf O O O O O Hf O O O O Sr O Tc O Sr Sr Sr O Sr O O O O Sr O O O O Tc O", "tags": "101000110010010110110100101010110101100011110110011011010001100101011000122122212221121222221212122211121121112211112121112121221111222221211121111111111111111111111", "positions_angstrom": [[5.07, 9.607, 10.533], [5.356, 6.507, 5.983], [5.582, 1.532, 9.242], [4.18, 5.397, 5.822], [1.628, 4.806, 5.75], [1.114, 8.47, 7.917], [4.973, 2.214, 10.568], [3.032, 1.621, 12.333], [8.049, 5.33, 6.195], [6.78, 2.412, 8.648], [10.507, 4.573, 12.046], [6.089, 2.103, 6.131], [2.906, 4.525, 8.046], [0.278, 1.056, 12.626], [0.042, 10.028, 6.118], [9.313, 2.686, 14.011], [4.877, 5.32, 12.759], [6.75, 5.894, 5.389], [2.806, 5.596, 9.256], [7.05, 4.354, 13.849], [1.043, 8.726, 6.325], [5.478, 8.113, 9.947], [2.514, 9.02, 5.765], [9.442, 9.755, 8.451], [0.253, 1.845, 9.627], [4.476, 9.098, 7.669], [3.454, 9.535, 10.29], [7.927, 3.803, 6.703], [2.007, 9.715, 12.416], [8.487, 1.21, 6.9], [0.306, 4.65, 10.454], [1.39, 0.895, 10.366], [0.017, 8.71, 9.075], [3.141, 7.376, 11.739], [3.513, 2.834, 6.109], [1.71, 0.771, 11.938], [10.246, 1.438, 14.149], [0.571, 7.324, 5.664], [4.574, 1.642, 6.482], [4.758, 7.742, 8.503], [4.625, 1.566, 12.022], [9.318, 1.829, 10.272], [6.042, 0.037, 9.632], [9.412, 0.126, 14.65], [0.358, 5.767, 6.103], [0.925, 3.33, 9.802], [0.904, 8.713, 10.451], [5.62, 6.753, 7.565], [9.351, 6.058, 8.629], [1.35, 5.812, 9.987], [9.294, 4.946, 9.813], [4.083, 9.208, 6.088], [3.714, 5.146, 10.521], [0.718, 5.502, 13.306], [9.804, 0.37, 7.322], [9.532, 7.461, 9.385], [4.896, 7.964, 5.364], [0.142, 5.61, 7.724], [4.504, 1.344, 8.087], [4.605, 3.965, 15.085], [0.308, 7.005, 13.031], [0.369, 1.413, 8.027], [4.37, 0.25, 5.664], [3.512, 5.777, 12.024], [9.456, 5.36, 5.368], [2.322, 5.214, 12.947], [3.315, 7.041, 8.669], [2.384, 8.696, 11.197], [5.479, 4.145, 13.776], [8.207, 6.273, 7.515], [3.06, 4.377, 6.423], [7.349, 2.369, 7.111], [8.486, 5.076, 19.853], [10.284, 5.268, 23.987], [6.787, 8.074, 24.042], [8.479, 10.119, 19.988], [1.537, 9.226, 23.611], [10.286, 0.018, 23.988], [8.534, 3.975, 23.616], [0.461, 4.95, 14.782], [1.536, 7.756, 22.221], [1.534, 5.231, 22.029], [3.284, 5.268, 23.983], [1.707, 0.888, 18.285], [8.84, 6.301, 18.23], [3.286, 1.392, 22.513], [3.268, 9.064, 20.325], [8.537, 9.225, 23.616], [6.782, 2.825, 24.043], [6.784, 1.389, 22.518], [1.535, 3.976, 23.611], [8.533, 2.504, 22.229], [8.569, 1.084, 18.63], [3.286, 6.642, 22.513], [10.25, 2.468, 18.773], [5.044, 10.481, 22.03], [6.774, 6.317, 20.275], [3.286, 8.078, 24.038], [5.041, 5.232, 22.031], [5.036, 3.975, 23.613], [3.152, 10.258, 15.928], [3.233, 6.381, 20.411], [1.537, 10.135, 19.986], [8.536, 7.755, 22.227], [10.242, 3.937, 20.177], [10.339, 6.439, 20.357], [8.534, 5.228, 22.033], [3.257, 7.645, 18.819], [10.332, 7.617, 18.697], [3.365, 2.408, 18.775], [5.038, 7.756, 22.225], [10.283, 1.389, 22.516], [4.694, 8.908, 18.253], [10.173, 1.854, 16.755], [4.624, 6.193, 18.246], [6.802, 3.845, 20.076], [8.535, 10.479, 22.033], [6.78, 2.357, 18.701], [6.785, 5.266, 23.99], [10.458, 1.143, 20.331], [8.549, 3.603, 18.294], [5.052, 3.53, 18.291], [1.534, 10.481, 22.029], [8.743, 0.377, 16.67], [10.288, 8.077, 24.039], [5.029, 10.154, 19.849], [5.039, 9.226, 23.614], [1.533, 2.504, 22.222], [1.53, 4.984, 19.922], [7.465, 8.439, 13.124], [6.804, 9.129, 19.912], [6.747, 1.13, 20.364], [6.787, 6.639, 22.517], [5.036, 2.506, 22.224], [10.285, 6.64, 22.515], [6.786, 0.016, 23.992], [3.287, 0.018, 23.982], [1.528, 6.261, 18.281], [3.283, 2.828, 24.037], [2.891, 2.251, 16.649], [5.067, 5.03, 19.847], [3.24, 1.107, 20.336], [10.286, 2.827, 24.04], [10.22, 9.049, 20.172], [7.172, 6.909, 15.483], [8.25, 3.246, 11.972], [1.28, 1.476, 14.791], [1.807, 0.686, 16.384], [5.402, 2.494, 13.09], [9.87, 9.006, 12.747], [5.07, 1.555, 15.762], [6.72, 7.588, 18.063], [7.268, 1.749, 16.604], [2.502, 4.674, 16.189], [0.566, 9.994, 16.411], [4.951, 8.116, 14.315], [8.876, 9.151, 17.893], [1.55, 8.761, 18.423], [8.694, 4.181, 15.772], [5.139, 10.468, 11.976], [6.886, 9.659, 15.626], [3.314, 3.885, 20.152], [5.037, 1.076, 18.359], [6.602, 8.264, 14.605], [1.527, 3.511, 18.416]]}, "run_times": ["melt and quench of 2 cells with the learned potential PET-MAD, 64 runs (165 atoms): 2,570 to 5,866 s each on 4 vCPUs (AMD EPYC, Intel Xeon).", "r²SCAN relaxation, 127 runs (165 atoms): 171 to 1,228 s each on 16 vCPUs (AMD EPYC, Intel Xeon).", "HSE06 single point, 4 runs (165 atoms): 699 to 2,235 s each on 16 vCPUs (AMD EPYC, Intel Xeon)."]}